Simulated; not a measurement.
{"material": "GaN with Ca on 8.33% of the cation sites and Ti on 8.33% of the cation sites, as a (0001) film at +2% biaxial strain", "series": ["GaN with 4 X on cation sites and 4 Ti on cation sites, in a cell of 48 formula units, as a film at +2% strain: the element X changes", "GaN with 4 Ca on cation sites and 4 Ti on cation sites, in a cell of 48 formula units, as a film: the strain changes", "GaN with 4 Ca on cation sites and 4 X on cation sites, in a cell of 48 formula units, as a film at +2% strain: the element X changes", "GaN with n Ca on cation sites and n Ti on cation sites, in a cell of 48 formula units, as a film at +2% strain: the number n changes"], "method": "Plane-wave PAW DFT in our DFT code, with static nuclei, in a neutral periodic cell of 48 formula units, Ga40Ca4Ti4N48. Structures were searched with the learned potential PET-MAD, which also proposed the steps, and relaxed on r²SCAN+rVV10's forces at the k-point (¼, ¼, ¼). Values in r²SCAN, PBEsol and LDA are each relaxed again in that functional, on its own lattice, and HSE06's are single points on the r²SCAN+rVV10 structures. Energies, gaps and charges are taken on four k-points that include Γ, after a search for lower electronic states, which also tries spin in the main method, and in the others if the gap is narrow. A gap is between the last filled and the first empty level there, a defect's included. The smooth cutoff is centred at 570 eV, or 510 eV in HSE06. The film is a bulk cell with no surfaces, whose plane is held at this strain from the same composition's stress-free wurtzite phase (positive is tensile). Its height is free. The cations are in one fixed quasi-random arrangement. Coordinations are Hoppe's effective ones, with their weighted bond lengths. The layered structure is the wurtzite's own cell, relaxed with each column's mean buckling held at zero, so it needn't be a minimum. Two cells' levels are lined up by the mean electrostatic potential at their N atoms. There is no vibrational, surface or interface energy.", "known_errors": ["The checks against measurements give mean differences, for r²SCAN+rVV10 unless another method is named. Our marks were set beforehand. A value's is in brackets, and changes between compositions or stresses have to be within 50% of their size, with 80% going the right way.", "The lattice constant a, against AlScN and GaScN films: 0.8% off on 13 values (mark 1%); the changes are 31% off; 9 of 9 go the right way. This met our marks.", "The ratio c/a, against AlScN, AlBN, GaScN and ZnMgO films: 0.9% off on 20 values (mark 1.5%); the changes are 33% off; 12 of 12 go the right way. This met our marks.", "The HSE06 gap, against AlScN, AlBN, AlYN and ZnMgO films: 12% off on 13 values (mark 10%); the changes are 39% off; 7 of 8 go the right way. This missed our marks.", "The dopant's share past which rock salt is lower than wurtzite, against where it first appears in films: 33% off on 4 values (mark 25%). This missed our marks. It's 49% against 35 to 40% in AlScN, 37% against 58% in ZnMgO, and 19% against 30% in AlCrN.", "Other dopants weren't checked, nor the effects of vacancies or strain.", "VASP's r²SCAN+rVV10 differs by 1% on 7 energies (of 339 meV per formula unit on average).", "In undoped crystals, on 33 energies (of 350 meV per formula unit on average), the differences from the RPA are 3% for r²SCAN+rVV10, 5% for r²SCAN, 9% for PBEsol, 6% for LDA and 4% for HSE06.", "A doped cell's stress-free phases are searched twice, the second time harder. So a lower form may remain.", "Another quasi-random arrangement of the dopants changed 36 energies between phases by 5% on average, and 27 meV per formula unit at most."], "energy_over_the_wurtzite_phase_meV_per_formula_unit": {"layered hexagonal (held flat)": {"r²SCAN+rVV10": 358.7, "r²SCAN": 363.5, "PBEsol": 334.8, "LDA": 345.5, "HSE06": 371.5, "methods_agree_on_the_sign": "yes"}}, "lowest_of_these": {"r²SCAN+rVV10": "wurtzite", "r²SCAN": "wurtzite", "PBEsol": "wurtzite", "LDA": "wurtzite", "HSE06": "wurtzite"}, "changes": {"from": "GaN with Ca on 8.33% of the cation sites and Ti on 8.33% of the cation sites, as a (0001) film at 0% biaxial strain", "the layered hexagonal (held flat) phase's energy over the wurtzite phase's, in meV per formula unit": {"r²SCAN+rVV10": -98.7, "r²SCAN": -92.1, "PBEsol": -94.9, "LDA": -101.5, "HSE06": -93.6, "methods_agree_on_the_sign": "yes"}, "the wurtzite phase's gap, in eV": {"r²SCAN+rVV10": -0.01, "r²SCAN": -0.02, "PBEsol": -0.1, "LDA": 0.0, "HSE06": -0.06, "methods_agree_on_the_sign": "too close to tell"}, "the wurtzite phase's last filled and first empty levels, in eV": {"HSE06": [0.01, -0.05]}}, "phases": {"wurtzite": {"search": "PET-MAD relaxed 17 starts, of which 17 kept this phase, and r²SCAN+rVV10 refined 1.", "r²SCAN+rVV10": {"a_A": 3.304, "c_A": 5.13, "c_over_a": 1.553, "mean_u": 0.3865, "least_and_most_buckling_of_a_column_A": [0.37, 0.65], "volume_per_cation_site_A3": 24.24, "by_element": {"Ga": {"coordination": 3.9, "bond_A": 1.966, "bader_charge_e": 1.65}, "Ca": {"coordination": 4.0, "bond_A": 2.279, "bader_charge_e": 1.46}, "Ti": {"coordination": 3.9, "bond_A": 1.955, "bader_charge_e": 2.05}, "N": {"coordination": 3.8, "bond_A": 1.971, "bader_charge_e": -1.66}}, "mean_stress_in_the_plane_GPa": 6.8}, "r²SCAN": {"a_A": 3.311, "c_A": 5.145}, "PBEsol": {"a_A": 3.307, "c_A": 5.136}, "LDA": {"a_A": 3.276, "c_A": 5.087}, "gap_eV": {"r²SCAN+rVV10": 2.02, "r²SCAN": 2.02, "PBEsol": 1.62, "LDA": 1.72, "HSE06": 2.92}}, "layered hexagonal (held flat)": {"r²SCAN+rVV10": {"a_A": 3.304, "c_A": 4.775, "c_over_a": 1.445, "mean_u": 0.5, "least_and_most_buckling_of_a_column_A": [0.0, 0.0], "volume_per_cation_site_A3": 22.57, "by_element": {"Ga": {"coordination": 3.3, "bond_A": 1.907, "bader_charge_e": 1.69}, "Ca": {"coordination": 4.4, "bond_A": 2.213, "bader_charge_e": 1.41}, "Ti": {"coordination": 4.1, "bond_A": 1.954, "bader_charge_e": 2.06}, "N": {"coordination": 3.3, "bond_A": 1.921, "bader_charge_e": -1.69}}, "mean_stress_in_the_plane_GPa": -9.3}, "r²SCAN": {"a_A": 3.311, "c_A": 4.81}, "PBEsol": {"a_A": 3.307, "c_A": 4.779}, "LDA": {"a_A": 3.276, "c_A": 4.729}, "gap_eV": {"r²SCAN+rVV10": 1.81, "r²SCAN": 1.8, "PBEsol": 1.5, "LDA": 1.52, "HSE06": 2.69}, "last_filled_and_first_empty_levels'_shifts_from_the_wurtzite_phase_eV": {"HSE06": [0.47, 0.24]}}}, "r²SCAN+rVV10_structure_of_the_wurtzite_phase": {"cell_A": [[9.911, 0.0, 0.0], [0.0, 11.444, 0.0], [0.0, 0.0, 10.261]], "fractional_positions": {"Ga": "0.0004 0.9987 0.0003; 0.1658 0.2472 0.9969; 0.0014 0.1649 0.2508; 0.1599 0.4091 0.2524; 0.9977 0.9990 0.5024; 0.1646 0.2518 0.5027; 0.9976 0.1673 0.7501; 0.1619 0.4116 0.7475; 0.0038 0.5004 0.9973; 0.1617 0.7527 0.0050; 0.9985 0.6665 0.2555; 0.1601 0.9195 0.2519; 0.9976 0.5008 0.5048; 0.1552 0.7537 0.5020; 0.9985 0.6683 0.7501; 0.1613 0.9187 0.7545; 0.3306 0.9959 0.0010; 0.5004 0.2562 0.0020; 0.3320 0.1717 0.2470; 0.5021 0.4099 0.2559; 0.4999 0.2462 0.4994; 0.3334 0.1574 0.7536; 0.3303 0.4956 0.0133; 0.4997 0.7476 0.0034; 0.5076 0.9233 0.2544; 0.5092 0.7527 0.4992; 0.4969 0.9139 0.7506; 0.8330 0.2552 0.9963; 0.6665 0.1632 0.2537; 0.6712 0.9975 0.5073; 0.8346 0.2464 0.5006; 0.6671 0.1686 0.7470; 0.8372 0.4194 0.7512; 0.6652 0.5007 0.9981; 0.8399 0.7486 0.9987; 0.8327 0.9224 0.2555; 0.6746 0.5018 0.5017; 0.8374 0.7529 0.5027; 0.6757 0.6715 0.7490; 0.8415 0.9145 0.7505", "Ca": "0.3324 0.0044 0.4909; 0.5011 0.4110 0.7402; 0.3314 0.6688 0.7582; 0.6669 0.0031 0.9804", "Ti": "0.3303 0.6679 0.2356; 0.3267 0.4985 0.4840; 0.8356 0.4150 0.2467; 0.6710 0.6679 0.2479", "N": "0.9971 0.0024 0.1911; 0.1625 0.2495 0.1873; 0.0002 0.1662 0.4411; 0.1546 0.4168 0.4398; 0.9993 0.0053 0.6922; 0.1651 0.2466 0.6941; 0.9970 0.1673 0.9421; 0.1683 0.4154 0.9424; 0.9991 0.4994 0.1922; 0.1610 0.7499 0.1983; 0.9954 0.6620 0.4428; 0.1423 0.9073 0.4342; 0.0014 0.4996 0.6942; 0.1455 0.7609 0.6878; 0.0037 0.6629 0.9440; 0.1640 0.9160 0.9491; 0.3331 0.0001 0.1988; 0.5035 0.2490 0.1939; 0.3300 0.1969 0.4297; 0.5080 0.4196 0.4486; 0.3281 0.9941 0.7106; 0.4969 0.2219 0.6819; 0.3345 0.1667 0.9472; 0.4955 0.4237 0.9651; 0.3300 0.4956 0.2132; 0.5049 0.7493 0.2003; 0.3320 0.6703 0.4316; 0.5234 0.9077 0.4383; 0.3076 0.4910 0.6581; 0.5222 0.7554 0.6838; 0.3293 0.6623 0.9899; 0.4769 0.9000 0.9392; 0.6706 0.0022 0.2020; 0.8342 0.2527 0.1934; 0.6695 0.1659 0.4438; 0.8360 0.4143 0.4334; 0.6722 0.9990 0.7028; 0.8348 0.2544 0.6897; 0.6662 0.1977 0.9322; 0.8362 0.4224 0.9454; 0.6695 0.5003 0.1976; 0.8344 0.7504 0.1947; 0.6743 0.6646 0.4324; 0.8346 0.9165 0.4460; 0.6914 0.5125 0.6857; 0.8377 0.7514 0.6910; 0.6686 0.6669 0.9466; 0.8577 0.9029 0.9362"}}, "run_times": ["one phase's search with PET-MAD, and its r²SCAN+rVV10 relaxations in our DFT code, 2 runs (96 atoms): 123 to 170 s each on 8 vCPUs (AMD EPYC).", "one phase's r²SCAN+rVV10 relaxations in our DFT code as a clamped film, with starts and steps from PET-MAD (96 atoms): 206 s on 8 vCPUs (AMD EPYC).", "one route's r²SCAN+rVV10 relaxations and elastic bands in our DFT code, with starts and steps from PET-MAD (96 atoms): 713 s on 8 vCPUs (AMD EPYC 9755).", "r²SCAN+rVV10 single points in our DFT code, with a search for lower electronic states and Bader charges (96 atoms): 755 s on 8 vCPUs (AMD EPYC 9755).", "the phases, bands and saddle relaxed again in r²SCAN, in our DFT code, with steps from PET-MAD (96 atoms): 822 s on 8 vCPUs (AMD EPYC 9845).", "r²SCAN single points in our DFT code, with a search for lower electronic states (96 atoms): 343 s on 8 vCPUs (AMD EPYC 9755).", "the phases, bands and saddle relaxed again in PBEsol, in our DFT code, with steps from PET-MAD (96 atoms): 520 s on 8 vCPUs (AMD EPYC 9755).", "PBEsol single points in our DFT code, with a search for lower electronic states (96 atoms): 109 s on 8 vCPUs (AMD EPYC 9755).", "the phases, bands and saddle relaxed again in LDA, in our DFT code, with steps from PET-MAD (96 atoms): 524 s on 8 vCPUs (AMD EPYC 9755).", "LDA single points in our DFT code, with a search for lower electronic states (96 atoms): 81 s on 8 vCPUs (AMD EPYC 9755).", "HSE06 single points in our DFT code, with a search for lower electronic states (96 atoms): 32 s on one H100."]}